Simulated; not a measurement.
{"formula": "Be2Sn2As3P", "space_group": "C2", "property": "surface energy and band edges", "of": {"face": "(1 0 0)", "termination": "half a plane of As, with BeSn at 1.42 Å beneath it as cut"}, "method": {"name": "r²SCAN on a slab, with HSE06 for the band edges that are marked so", "program": "dft", "known_error": "In our tests on ten faces, ionisation energies were on average 0.4 eV off in HSE06 and 0.8 in r²SCAN, and up to 1.1 and 1.7 too low (MgO), and seven faces' affinities 0.3 and 0.4 eV off on average, and up to 0.9 and 1.2; the surface energy is untested."}, "notes": ["The band edges are the crystal's own, and leave out the face's states in the gap.", "The cut leaves half of one plane on each side, and a face that ends in a whole plane can have very different values.", "The cut breaks 6.5 Be–As (2.28 Å) and 6.5 Sn–As (2.61 Å) bonds per nm², for the two new faces together.", "The slab is bare and stoichiometric. A learned potential (PET-OMat) chose its cut and starting positions, from which r²SCAN relaxed it, with its middle held. A reconstruction may have been missed.", "The values leave out spin–orbit coupling."], "structure": {"cell": {"a": 12.473, "b": 5.562, "c": 5.561, "beta": 116.28}, "sites": [["Be", "4c", 0.1214, 0, 0.3804], ["Sn", "4c", 0.1241, 0.4876, 0.87], ["As", "2a", 0, 0.7955, 0], ["As", "4c", 0.2499, 0.7439, 0.6952], ["P", "2b", 0, 0.1954, 0.5]], "relaxed_in": "r²SCAN", "starting_structure": "a calculated one from the Open Quantum Materials Database", "slab": {"atoms": 64, "thickness_A": 22.4, "surface_cell": {"a": 5.56, "b": 11.12, "gamma": 90.0}}}, "values": {"surface_energy_J_per_m2": 0.92, "ionisation_energy_eV": 5.24, "electron_affinity_eV": 4.25, "ionisation_energy_hse06_eV": 5.42, "electron_affinity_hse06_eV": 4.06, "gap_at_face_eV": 0.46, "empty_surface_states_below_conduction_bottom_eV": 0.54, "tensile_surface_stress_averaged_over_directions_N_per_m": 1.0, "outer_atoms_move_out_from_slab_middle_A": {"As": 0.02}}, "ground_state": {"method": "r²SCAN", "program": "dft", "energy_above_hull_meV_per_atom": 3, "magnetic_order": "none"}, "notes_on_the_results": {"notes": ["Relaxing forms new As–As bonds of 2.52 Å.", "The remaining notes are on the crystal's structure and ground state.", "At its size, the gap in r²SCAN is typically 20 to 40% too narrow, by our tests, and can be under half the real one."]}, "run_times": {"this_property": ["The learned potential PET-OMat, first guess at the structure, which DFT may not use (8 atoms): 14 s on 4 vCPUs (AMD EPYC).", "The learned potential PET-OMat, screening and relaxations of candidate slabs, 4 runs (at most 128 atoms): from 44 s (1 face) to 4.0 min (15 faces) on 16 vCPUs (Intel Xeon), summing to 6.7 min.", "r²SCAN single point, 29 runs: from 13 s (24 atoms, 12 k-points, cell with vacuum) to 2.4 min (40 atoms, 80 k-points, cell with vacuum) on 16 vCPUs (AMD EPYC), summing to 28 min.", "r²SCAN single point, 5 runs: from 28 s (8 atoms, 225 k-points) to 39 s (24 atoms, 9 k-points, cell with vacuum) on 4 vCPUs (AMD EPYC), summing to 2.7 min.", "r²SCAN relaxation in a fixed cell, 13 runs (cell with vacuum): from 37 s (24 atoms, 16 k-points, 4 steps) to 2.2 min (40 atoms, 42 k-points, 7 steps) on 16 vCPUs (AMD EPYC), summing to 15 min.", "r²SCAN single point with band energies, 5 runs (cell with vacuum): from 73 s (40 atoms, 25 k-points, bands at 20 k-points) to 3.5 min (80 atoms, 18 k-points, bands at 18 k-points) on 16 vCPUs (AMD EPYC), summing to 12 min.", "r²SCAN single point with band energies, 2 runs (8 atoms, bands at 1 k-point): 13 s (135 k-points) and 16 s (5×5×5 k-mesh) on 4 vCPUs (AMD EPYC).", "HSE06 single point with band energies (8 atoms, 5×5×5 k-mesh, bands at 3 k-points): 44 s on 16 vCPUs (AMD EPYC).", "HSE06 single point, 6 runs (cell with vacuum): from 4.1 min (24 atoms, 9 k-points) to 2.3 h (48 atoms, 6 k-points) on 16 vCPUs (AMD EPYC), summing to 6.4 h.", "Together these used 119 vCPU-hours.", "These runs were for 7 cuts of its faces together."]}}